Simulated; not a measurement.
{"formula": "Ti3Ni2Cu3", "space_group": "P-62m", "property": "electric field gradients and quadrupole couplings", "method": {"name": "r²SCAN", "program": "our DFT code", "known_error": "In our tests on 74 crystals, 83 quadrupole couplings of various elements lay typically 10% from the measured ones, and within 25% four times in five, though small ones can be far off."}, "notes": ["The gradients are for atoms at rest. Vzz is the tensor's principal value of largest size. A coupling is the size of eQVzz/h, for the isotope's tabulated quadrupole moment Q (Stone, IAEA, INDC(NDS)-0833, 2021).", "The gradient at Ni is less sure than the known error says. In our repeats of gradients over 0.3 × 10²¹ V/m² that passed our other checks, our DFT code's and VASP's sizes differed by over a quarter at 17 of 48 sites of Ni and 12 of 44 of Ir, against 4% of all others."], "caution": "Some of these results are doubtful; see the notes after them.", "structure": {"cell": {"a": 6.454, "c": 2.981}, "sites": [["Ti", "3f", 0.4122, 0, 0], ["Ni", "2d", "1/3", "2/3", 0.5], ["Cu", "3g", 0.7695, 0, 0.5]], "relaxed_in": "r²SCAN", "starting_structure": "a calculated one from the Alexandria database"}, "values": {"sites": {"Ti": {"Vzz_1e21_V_per_m2": 2.83, "asymmetry": 0.97, "isotope": "49Ti", "quadrupole_coupling_size_MHz": 16.9, "highest_NQR_line_MHz": 3.26}, "Ni": {"Vzz_1e21_V_per_m2": 5.02, "asymmetry": 0.0, "isotope": "61Ni", "quadrupole_coupling_size_MHz": 19.7, "highest_NQR_line_MHz": 9.83}, "Cu": {"Vzz_1e21_V_per_m2": 4.88, "asymmetry": 0.47, "Vzz_axis": "along c", "isotope": "63Cu", "quadrupole_coupling_size_MHz": 26.0, "highest_NQR_line_MHz": 13.4}}}, "ground_state": {"method": "r²SCAN", "program": "our DFT code", "energy_above_hull_meV_per_atom": 60, "magnetic_order": "none"}, "notes_on_the_results": {"notes": ["By Löwdin's projections, Cu's d orbitals hold 9.69 electrons, and dxy + dx²−y² − (dxz + dyz)/2 − dz² is −0.02, with z along the axis of Vzz. These counts move charge from anions to cations, so they compare only between sites with like neighbours, and to about 0.03 electron. A positive imbalance makes Vzz more positive, but uneven p orbitals, which aren't counted, often outweigh it.", "At Ti and Ni, a coarser mesh of k-points may change the gradient by up to a quarter, or by 0.04 × 10²¹ V/m² where it is small.", "Where the asymmetry is near 1, Vzz's sign and axis say little."]}, "run_times": {"this_property": ["Our DFT code, r²SCAN single point with electric field gradients (8 atoms, 4,563 k-points): 22 s on 16 vCPUs (AMD EPYC).", "Our DFT code, r²SCAN single point with electric field gradients (8 atoms, 2,100 k-points): 51 s on 4 vCPUs (AMD EPYC).", "Our DFT code, r²SCAN single point (8 atoms, 1,088 k-points): 59 s on 4 vCPUs (AMD EPYC).", "Together these used 13 vCPU-minutes."]}}